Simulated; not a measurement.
{"step": "MoOCl* → MoCl* + O*", "face": "Mo(111)", "about": "Part of a network of reactions for the thermal atomic layer deposition of Mo on itself. The slab was cut from the crystal at rev-vdW-DF2's lattice (a = 3.149 Å), and is 9.7 Å thick, with its lowest 50% of atoms held. In rev-vdW-DF2 its surface energy is 8% above that of the lowest face that was tried, (110). In rev-vdW-DF2's tests of this slab with Cl, CO and an adatom, a finer k-mesh than the energies' moved an energy of adsorption by up to 0.03 eV (1.5%), a wider cell (where the site was the same) by 0.010 eV (0.6%), and more held layers by 0.06 eV (3.7%), where the percentages are of those energies' mean size.", "method": "Plane-wave PAW DFT in our DFT code. rev-vdW-DF2 made the structures and vibrations, from starts that learned potentials proposed, and r²SCAN+rVV10, optB88-vdW and RPBE are single points on those structures. optB88-vdW is close kin to rev-vdW-DF2, so their agreement shows little, and RPBE has no dispersion, so it binds large fragments too weakly. A star marks what is adsorbed. Each fragment is alone in its cell on a clean face, where a film that grows is crowded and rough. Energies are electronic, with no zero-point energy unless they say so. The slab is Mo84, with its lowest 42 atoms held, in a cell of 1.20 nm² by 25 Å, with a dipole correction. Its k-mesh is 2×2 shifted for structures and 3×3 shifted for energies, which are extrapolated from a Gaussian smearing of 0.2 eV. Each energy had a search for lower electronic states. rev-vdW-DF2's also tested for a magnet, and the other methods have spin only where it found one. Wavenumbers are with the slab held still, so by the reduced mass the stretch of a bond to one of its atoms is too low, by up to about half where that atom is much the lighter. Reactants and products are each at their lowest found, and apart, from runs that aren't among those timed here. Atoms count as bonded within 1.22 times the sum of their covalent radii plus 0.1 Å, and hollows of different stacking aren't told apart.", "search": "The learned potential PET-MAD began 18 scans and 40 guesses with the bonds half made, and refined the lowest, which it also tried at 24 other places. Another learned potential climbed from 32 copies of the lowest tops. DFT tried 3 of the lowest paths, and a lower one may exist. Moves between sites and conformers are taken to be faster than the step. One calculator jumped between all these structures, which is the likely cause of any warning on its trajectory's energy.", "known_errors": ["Against 15 barriers of small molecules on Ru, Rh, Ir and NiAl, derived from measurements (three are those of functionals that match molecular beams, one of them RPBE), the mean absolute error was 0.41 eV (46% of the mean size) in rev-vdW-DF2, 0.50 (55%) in r²SCAN+rVV10, 0.35 (39%) in optB88-vdW and 0.16 (18%) in RPBE. On average rev-vdW-DF2 put the 7 from the gas 0.56 eV (77%) too low, the 5 splittings on the surface 0.29 eV (31%) too low and the 3 recombinations 0.28 eV (22%) too high. In rev-vdW-DF2, 29 differences between them of over 0.2 eV (0.87 on average) were 58% off, and 86% had the right sign. So rev-vdW-DF2 missed our pass mark (0.2 eV and 25%, with differences under 50% off and 85% right in sign). RPBE met it. Trends between faces are barely tested. No measured case had a halogen, a precursor or a large ligand, or was on Mo or a silicide.", "In all 26 whole reactions that were checked against tabulated enthalpies (of metal halides, carbonyls and RuO₄), all four methods put the way from the gaseous precursor to the film too far uphill, by a mean 1.6 to 1.9 eV a molecule (47% to 57% of the mean size). Their spread doesn't show this error, and how it's shared among the steps is unknown.", "A random 162 steps were searched again on PET-MAD alone, about three times as hard and from another seed. In rev-vdW-DF2 its top was over 0.1 eV lower (about 14% of a typical barrier) in 24, and that much higher in 11. Only 10 of the lower ones were converged saddles that lead to the products, and those were at most 0.5 eV lower.", "As a test of the program alone, VASP made r²SCAN+rVV10 single points on the same structures for 1099 steps of smaller fragments without spin. Its barriers differed from our DFT code's by a mean 0.004 eV (0.6% of their mean size), and by at most 0.03."], "outcome": "The top is a saddle that was converged on DFT's forces, with a negative curvature along its mode. DFT relaxations from its two sides gave the structures before and after it. Those could stop at 0.05 eV/Å, so either may be a shelf and no true minimum.", "top_above_the_reactants_eV": {"rev-vdW-DF2": 0.78, "r²SCAN+rVV10": 0.86, "optB88-vdW": 0.76, "RPBE": 0.73, "range": "0.13 eV, 17% of their mean size (0.10 eV without RPBE)"}, "reaction_energy_eV": {"rev-vdW-DF2": 0.12, "r²SCAN+rVV10": 0.14, "optB88-vdW": 0.14, "RPBE": 0.21, "range": "0.09 eV, 59% of their mean size (0.02 eV without RPBE)", "signs": "agree"}, "rates": {"about": "By transition-state theory, at kT/h over the highest in free energy of the top and the two sides, with no tunnelling, diffusion or count of equivalent paths. Where two fragments meet, a constant is per site, and is to be multiplied by both coverages. The adsorbate's atoms vibrate harmonically on a rigid slab, with imaginary modes and those under 50 cm⁻¹ raised to that, which understates the entropy of what is loosely bound.", "°C": [200, 300, 400], "forward": {"rev-vdW-DF2_zero_point_change_to_the_top_eV": -0.03, "rev-vdW-DF2_prefactor_over_the_top_at_300_°C_per_s": "7.0e+12", "log10_rate_constant_per_s": {"rev-vdW-DF2": [4.8, 6.2, 7.2], "r²SCAN+rVV10": [4.0, 5.5, 6.7], "optB88-vdW": [4.9, 6.4, 7.3], "RPBE": [5.3, 6.7, 7.6], "range": [1.3, 1.2, 0.9], "range_without_RPBE": [0.9, 0.9, 0.6]}}, "backward": {"rev-vdW-DF2_zero_point_change_to_the_top_eV": -0.02, "rev-vdW-DF2_prefactor_over_the_top_at_300_°C_per_s": "5.4e+12", "log10_rate_constant_per_s": {"rev-vdW-DF2": [5.9, 7.1, 7.9], "r²SCAN+rVV10": [5.3, 6.6, 7.5], "optB88-vdW": [6.2, 7.4, 8.2], "RPBE": [7.4, 8.3, 9.0], "range": [2.1, 1.7, 1.5], "range_without_RPBE": [0.9, 0.8, 0.7]}}}, "in_rev-vdW-DF2": {"apart": {"MoOCl*": "Mo to 7 Mo; Cl to 1 Mo; O to 2 Mo", "MoCl*": "Mo to 7 Mo; Cl to 1 Mo", "O*": "O to 4 Mo"}, "along_the_path": {"before": {"eV_against_the_top_on_the_structures_mesh": -0.44, "parting_Mo1–O3_Å": 2.06, "bonded": "Mo to 7 Mo; Cl to 1 Mo; O to 2 Mo"}, "top": {"eV_against_the_top_on_the_structures_mesh": 0.0, "parting_Mo1–O3_Å": 2.95, "bonded": "Mo to 7 Mo; Cl to 1 Mo; O to 2 Mo"}, "after": {"eV_against_the_top_on_the_structures_mesh": -0.46, "parting_Mo1–O3_Å": 3.64, "bonded": "Mo to 7 Mo; Cl to 1 Mo; O to 4 Mo"}}, "at_the_top": {"bonds_to_the_slab_Å": {"Mo1–Mo(s)": [2.45, 2.55, 2.74, 2.76, 2.99, 3.02, 3.07], "Cl2–Mo(s)": [2.46], "O3–Mo(s)": [1.99, 2.01]}, "own_bonds_Å": {"Mo1–Cl2": 2.49}, "bader_charge_e": -1.41, "bader_charges_e": {"Mo1": 0.22, "Cl2": -0.59, "O3": -1.04}, "work_function_eV": {"clean": 4.27, "with_it": 4.57}, "d_band_centre_of_the_bonded_atoms_when_clean_eV": -0.17, "largest_move_of_a_slab_atom_Å": 0.16, "wavenumbers_cm-1": "102i 67 115 118 168 201 275 286 516", "structure_Å": "Mo1 0.00 0.00 0.89; Cl2 -1.29 -1.41 2.48; O3 1.88 -2.27 1.05; Mo(s) 0.05 -0.09 -1.56; Mo(s) 0.83 -2.53 -0.65; Mo(s) 1.79 1.88 -0.66; Mo(s) -2.50 0.42 -0.70; Mo(s) 2.56 -0.64 0.14; Mo(s) -1.71 -2.03 0.14; Mo(s) -0.79 2.29 0.10"}}, "run_times": ["a search for a fragment's poses with the learned potential PET-MAD (87 atoms): 1,027 s on 16 vCPUs (Intel Xeon).", "a search for a step's saddles with the learned potential PET-MAD (87 atoms): 740 s on 16 vCPUs (AMD EPYC).", "rev-vdW-DF2 search for a saddle and its ends in our DFT code, with the learned potential PET-MAD choosing the steps, 2 runs (87 atoms): 781 to 2,452 s each on 16 vCPUs (AMD EPYC, Intel Xeon).", "rev-vdW-DF2 relaxation of a slab in our DFT code (84 atoms): 71 s on 16 vCPUs (Intel Xeon).", "rev-vdW-DF2 single point on a slab in our DFT code, with a search for lower electronic states, 3 runs (84 to 87 atoms): 55 to 929 s each on 16 vCPUs (AMD EPYC, Intel Xeon).", "r²SCAN+rVV10 single point on a slab in our DFT code, with a search for lower electronic states, 2 runs (84 to 87 atoms): 183 to 398 s each on 16 vCPUs (AMD EPYC, Intel Xeon).", "optB88-vdW single point on a slab in our DFT code, with a search for lower electronic states, 2 runs (84 to 87 atoms): 81 to 108 s each on 16 vCPUs (AMD EPYC, Intel Xeon).", "RPBE single point on a slab in our DFT code, with a search for lower electronic states, 2 runs (84 to 87 atoms): 87 to 168 s each on 16 vCPUs (AMD EPYC, Intel Xeon).", "searches for saddles and their ends with a learned potential, and not DFT (87 atoms): 16 s on one shared H100.", "rev-vdW-DF2 force constants of an adsorbate by finite differences in our DFT code (87 atoms): 325 s on 16 vCPUs (AMD EPYC)."]}